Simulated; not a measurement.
{"formula": "Pd8PtZn2", "space_group": "C2/m", "property": "electric field gradients and quadrupole couplings", "method": {"name": "r²SCAN", "program": "our DFT code", "known_error": "These runs use's own PAW data, which differ from the ground state's."}, "notes": ["The gradients are for atoms at rest. Vzz is the tensor's principal value of largest size. A coupling is the size of eQVzz/h, for the isotope's tabulated quadrupole moment Q (Stone, IAEA, INDC(NDS)-0833, 2021). A site's number counts its element's sites in the structure's order.", "Spin–orbit coupling is left out, which can move the gradients at and beside Pt. In our tests it moved some heavy elements' by next to nothing, and Bi's in Bi₂Se₃ by over half.", "We haven't compared a gradient at Pt with measurement, so the known error doesn't cover it."], "caution": "Some of these results are doubtful; see the notes after them.", "values": {"sites": {"Pd1": {"Vzz_1e21_V_per_m2": 2.79, "asymmetry": 0.13, "isotope": "105Pd", "quadrupole_coupling_size_MHz": 44.5, "highest_NQR_line_MHz": 13.3}, "Pd2": {"Vzz_1e21_V_per_m2": -1.06, "asymmetry": 0.4, "isotope": "105Pd", "quadrupole_coupling_size_MHz": 16.9, "highest_NQR_line_MHz": 4.92}, "Pd3": {"Vzz_1e21_V_per_m2": 1.48, "asymmetry": 0.86, "isotope": "105Pd", "quadrupole_coupling_size_MHz": 23.7, "highest_NQR_line_MHz": 6.4}, "Pd4": {"Vzz_1e21_V_per_m2": 0.83, "asymmetry": 0.82, "isotope": "105Pd", "quadrupole_coupling_size_MHz": 13.2, "highest_NQR_line_MHz": 3.6}, "Pt": {"Vzz_1e21_V_per_m2": -2.35, "asymmetry": 0.35, "Vzz_axis": "at 60° to its shortest bond (to Pd)"}, "Zn": {"Vzz_1e21_V_per_m2": -0.47, "asymmetry": 0.27, "isotope": "67Zn", "quadrupole_coupling_size_MHz": 1.39, "highest_NQR_line_MHz": 0.412}}}, "structure": {"cell": {"a": 13.997, "b": 3.915, "c": 6.095, "beta": 105.2}, "sites": [["Pd", "4i", 0.091, 0, 0.4501], ["Pd", "4i", 0.1824, 0, 0.9114], ["Pd", "4i", 0.2723, 0, 0.3663], ["Pd", "4i", 0.4554, 0, 0.2649], ["Pt", "2a", 0, 0, 0], ["Zn", "4i", 0.3623, 0, 0.8165]], "relaxed_in": "r²SCAN", "starting_structure": "a calculated one from the Alexandria database"}, "ground_state": {"method": "r²SCAN", "program": "our DFT code", "energy_above_hull_meV_per_atom": 13, "magnetic_order": "none"}, "notes_on_the_results": {"notes": ["At Pt, a coarser mesh of k-points changes the gradient by 8%.", "By Löwdin's projections in our DFT code, Pt's d orbitals hold 9.10 electrons, and dxy + dx²−y² − (dxz + dyz)/2 − dz² is +0.08, with z along the axis of Vzz. These counts move charge from anions to cations, so they compare only between sites with like neighbours, and to about 0.03 electron. A positive imbalance makes Vzz more positive, but uneven p orbitals, which aren't counted, often outweigh it.", "The gradient at Pd1, Pd2, Pd3, Pd4 and Pt is what is left of large parts that cancel. In our repeats of gradients over 0.3 × 10²¹ V/m² that passed our other checks, our DFT code's and VASP's sizes differed by over a quarter at 3 of 36 sites of Pd.", "At Pd1, Pd2, Pd3, Pd4 and Zn, a coarser mesh of k-points may change the gradient by up to a quarter, or by 0.04 × 10²¹ V/m² where it is small.", "Where the asymmetry is near 1, Vzz's sign and axis say little."]}, "run_times": {"this_property": ["Our DFT code, r²SCAN single point with electric field gradients (11 atoms, 1,280 k-points): 85 s on 16 vCPUs (Intel Xeon).", "Our DFT code, r²SCAN single point with electric field gradients on a coarser k-mesh as a check (11 atoms, 600 k-points): 80 s on 4 vCPUs (Intel Xeon).", "Our DFT code, r²SCAN single point (11 atoms, 600 k-points): 26 s on 16 vCPUs (AMD EPYC).", "Together these used 35 vCPU-minutes."]}}